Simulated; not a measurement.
{"step": "Si2H6* + I* → SiH3SiH2* + HI*", "face": "NbSi₂(10-12)", "about": "Part of a network of reactions for the thermal atomic layer deposition of NbSi2 on itself. The slab was cut from the crystal at rev-vdW-DF2's lattice (a = 4.810, c = 6.607 Å), and is 7.6 Å thick, with its lowest 52% of atoms held and Si outermost. In rev-vdW-DF2 it had the lowest surface energy, by only 1 to 3%, of 24 endings of 6 low-index faces that aren't polar, each in its smallest cell, at chemical potentials midway between those of the film's equilibria with its two neighbouring solids. In rev-vdW-DF2's tests of this slab with Cl, CO and an adatom, a finer k-mesh than the energies' moved an energy of adsorption by up to 0.006 eV (0.5%), a wider cell (where the site was the same) by 0.01 eV (1.0%), and more held layers by 0.03 eV (2.5%), where the percentages are of those energies' mean size.", "method": "Plane-wave PAW DFT in our DFT code. rev-vdW-DF2 made the structures and vibrations, from starts that learned potentials proposed, and r²SCAN+rVV10, optB88-vdW and RPBE are single points on those structures. optB88-vdW is close kin to rev-vdW-DF2, so their agreement shows little, and RPBE has no dispersion, so it binds large fragments too weakly. A star marks what is adsorbed. Each fragment is alone in its cell on a clean face, where a film that grows is crowded and rough. Energies are electronic, with no zero-point energy unless they say so. The slab is Nb27Si60, with its lowest 45 atoms held, in a cell of 1.53 nm² by 25 Å, with a dipole correction. Its k-mesh is 2×2 shifted for structures and 3×3 shifted for energies, which are extrapolated from a Gaussian smearing of 0.2 eV. Each energy had a search for lower electronic states. rev-vdW-DF2's also tested for a magnet, and the other methods have spin only where it found one. Wavenumbers are with the slab held still, so by the reduced mass the stretch of a bond to one of its atoms is too low, by up to about half where that atom is much the lighter. Reactants and products are each at their lowest found, and apart, from runs that aren't among those timed here. For a metal complex that any cycle doses, a whole silane, H2, O2, O3 and N2O, that is only among the forms in which it lands from the gas. Atoms count as bonded within 1.22 times the sum of their covalent radii plus 0.1 Å, and hollows of different stacking aren't told apart.", "search": "The learned potential PET-MAD began 18 scans and 40 guesses with the bonds half made, and refined the lowest, which it also tried at 24 other places. Another learned potential climbed from 32 copies of the lowest tops. DFT tried 3 of the lowest paths, and a lower one may exist. Moves between sites and conformers are taken to be faster than the step. One calculator jumped between all these structures, which is the likely cause of any warning on its trajectory's energy.", "known_errors": ["Against 15 barriers of small molecules on Ru, Rh, Ir and NiAl, derived from measurements (three are those of functionals that match molecular beams, one of them RPBE), the mean absolute error was 0.41 eV (46% of the mean size) in rev-vdW-DF2, 0.50 (55%) in r²SCAN+rVV10, 0.35 (39%) in optB88-vdW and 0.16 (18%) in RPBE. On average rev-vdW-DF2 put the 7 from the gas 0.56 eV (77%) too low, the 5 splittings on the surface 0.29 eV (31%) too low and the 3 recombinations 0.28 eV (22%) too high. In rev-vdW-DF2, 29 differences between them of over 0.2 eV (0.87 on average) were 58% off, and 86% had the right sign. So rev-vdW-DF2 missed our pass mark (0.2 eV and 25%, with differences under 50% off and 85% right in sign). RPBE met it. Trends between faces are barely tested. No measured case had a halogen, a precursor or a large ligand, or was on Mo or a silicide.", "A random 162 steps were searched again on PET-MAD alone, about three times as hard and from another seed. In rev-vdW-DF2 its top was over 0.1 eV lower (about 14% of a typical barrier) in 24, and that much higher in 11. Only 10 of the lower ones were converged saddles that lead to the products, and those were at most 0.5 eV lower.", "As a test of the program alone, VASP made r²SCAN+rVV10 single points on the same structures for 1099 steps of smaller fragments without spin. Its barriers differed from our DFT code's by a mean 0.004 eV (0.6% of their mean size), and by at most 0.03."], "outcome": "On the lowest proposed path DFT couldn't converge this step's saddle, so the barrier is only an estimate, which may be too high or too low. The top is no stationary point: DFT relaxed it with its reacting coordinates held where PET-MAD's path was highest, and with springs on any other bond within the adsorbate that was about to part. ", "reaction_energy_eV": {"rev-vdW-DF2": 0.75, "r²SCAN+rVV10": 0.75, "optB88-vdW": 0.97, "RPBE": 0.84, "range": "0.22 eV, 27% of their mean size (0.22 eV without RPBE)", "signs": "agree"}, "in_rev-vdW-DF2": {"apart": {"Si2H6*": "Si to 2 Nb and 1 Si; H to 1 Nb (×2)", "I*": "I to 1 Nb and 1 Si", "HI*": "I to 1 Nb", "SiH3SiH2*": "Si to 1 Nb and 2 Si; H to 1 Nb (×3); Si to 2 Nb and 2 Si"}, "at_the_top": {"bonds_to_the_slab_Å": {"Si5–Nb(s)": [2.73, 2.85], "Si5–Si(s)": [2.74], "H7–Si(s)": [1.86], "H8–Nb(s)": [1.98]}, "own_bonds_Å": {"Si1–H2": 1.5, "Si1–H3": 1.49, "Si1–H4": 1.5, "Si1–Si5": 2.39, "Si5–H6": 1.52, "Si5–H8": 1.62, "H7–I9": 1.86}, "bader_charge_e": -0.65, "bader_charges_e": {"Si1": 1.98, "H2": -0.65, "H3": -0.65, "H4": -0.64, "Si5": 0.87, "H6": -0.62, "H7": -0.1, "H8": -0.61, "I9": -0.23}, "work_function_eV": {"clean": 4.98, "with_it": 5.17}, "d_band_centre_of_the_bonded_atoms_when_clean_eV": 0.62, "largest_move_of_a_slab_atom_Å": 0.13, "wavenumbers_cm-1": "51i 24 28 58 68 127 160 175 188 381 392 416 437 475 481 634 642 689 828 895 901 1186 1482 1997 2120 2141 2151"}}, "run_times": ["a search for a fragment's poses with the learned potential PET-MAD (95 atoms): 325 s on 16 vCPUs (AMD EPYC).", "a search for a step's saddles with the learned potential PET-MAD (96 atoms): 1,919 s on 16 vCPUs (Intel Xeon).", "rev-vdW-DF2 search for a saddle and its ends in our DFT code, with the learned potential PET-MAD choosing the steps (96 atoms): 5,718 s on 16 vCPUs (Intel Xeon).", "rev-vdW-DF2 relaxation of a slab in our DFT code (87 atoms): 33 s on 16 vCPUs (AMD EPYC).", "rev-vdW-DF2 single point on a slab in our DFT code, with a search for lower electronic states, 3 runs (87 to 96 atoms): 16 to 249 s each on 16 vCPUs (AMD EPYC).", "r²SCAN+rVV10 single point on a slab in our DFT code, with a search for lower electronic states, 2 runs (87 to 96 atoms): 89 to 560 s each on 16 vCPUs (AMD EPYC, Intel Xeon).", "optB88-vdW single point on a slab in our DFT code, with a search for lower electronic states, 2 runs (87 to 96 atoms): 48 to 178 s each on 16 vCPUs (AMD EPYC, Intel Xeon).", "RPBE single point on a slab in our DFT code, with a search for lower electronic states, 2 runs (87 to 96 atoms): 24 to 35 s each on 16 vCPUs (AMD EPYC).", "searches for saddles and their ends with a learned potential, and not DFT (96 atoms): 38 s on one shared H100.", "rev-vdW-DF2 force constants of an adsorbate by finite differences in our DFT code, 2 runs (96 atoms): 412 to 503 s each on 16 vCPUs (AMD EPYC, Intel Xeon)."]}